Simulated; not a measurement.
{"material": "Y5Ge3", "space_group": "P6_3/mcm (193)", "method": "Plane-wave PAW DFT in our DFT code, on a perfect, fully ordered crystal, which may really be disordered, or stable only at another pressure or temperature. The main method, r²SCAN, relaxed it at 0 K within its space group, and searched its primitive cell for a lower electronic or magnetic state. Its Fermi surface is in r²SCAN, PBEsol, LAK (the meta-GGA of Lebeda, Aschebrock and Kümmel), HSE06 and r²SCAN with spin–orbit coupling, all from that structure and any moments, with no further search. Spin–orbit coupling is left out unless it's named. The interpolated bands were cut into sheets at a row of energies, for a thermal mean at 295 K, and Chambers's formula was summed over the electrons' semiclassical orbits on them, without magnetic breakdown. Except in any section on phonons, the scattering isn't calculated. Every state is assumed to have either the same mean free path λ or the same relaxation time, whose size then cancels from the weak-field Hall coefficient. In r²SCAN, PBEsol and r²SCAN with spin–orbit coupling the sheets are the program's coarser ones, since the run with the usual ones failed. The Hall tensors for assumed scattering in r²SCAN, PBEsol and r²SCAN with spin–orbit coupling, at 295 K, and any bands' parts of them, come instead from further runs, in which our own code summed the weak-field limit of Chambers's formula over the sheets' triangles, with no orbits. Those sheets were cut at the usual accuracy, though in r²SCAN with spin–orbit coupling without the program's optional refinement.", "definitions": "The Hall tensor R is that of E = (R B) × J, and is negative for electrons. Its mean is a third of its trace. The Hall density is 1/|eR|, from that mean, and counts the carriers only for a single round pocket. ρλ is the resistivity times an equal path, and its mean is that of the mean conductivity. The Hall mobility is the size of the mean R over the mean resistivity, so in an anisotropic metal it mixes directions. It's left out where the anisotropy is extreme, or puts it above the mobility for every choice of axes. The ballistic conductance is per area of the named plane. x lies along a, y in the plane of a and b, and z at right angles to both.", "tests": "Our tests, as shares of a Hall tensor's largest component (or of 0.5e-10 m³/C, if that is more), for assumed scattering: in the main method, finer meshes and sheets moved about 4,000 metals' tensors at 0 K by a median 0.3%, about one in 100 by over 10%, and the worst by 56%. Our own sum over the triangles stands in for the orbits where the usual sheets failed, where ρλ differs over tenfold between directions, or where the tensors at 0 and 295 K lie very far apart. In PBEsol, VASP with BoltzTraP2 repeated 131 cells of up to 8 atoms within a median 2.5% for equal paths and 5% for equal times, though a tenth were over about 20% off, and the worst 73%. The finer settings moved the mean transverse magnetoresistance at 100 T nm by a median 0.3% of itself and up to 20%, where it's over 0.001%. HSE06's k-mesh is twice as coarse as the others', and neither it nor the phonons' meshes were tested.", "lab_check": "Our Hall coefficients missed their lab check, which was fixed beforehand for equal paths. In 15 nonmagnetic compounds at room temperature, two of them silicides and none an aluminide, the main method's differed from the measured ones by a median 59%, with one sign wrong, and 5 of 14 elements' signs were wrong too. For equal times the compounds' differed by 57%, with no sign wrong. With the phonons' own scattering they differed by 39%, with no sign wrong, in the 14 that gave a value. Most of the measurements are of films or were read off figures, and three doubtful ones were left out. Other studies of three of our worst misses, which we looked for only afterwards, differ from those used by up to tenfold and lie nearer to ours, so these figures may overstate our errors up to twofold.", "series": ["The Ge–Y system: Hall coefficients", "Crystals in P6_3/mcm with 6 Ge and 4+6 X in the primitive cell: Hall coefficients", "Crystals in P6_3/mcm with 4+6 Y and 6 X in the primitive cell: Hall coefficients"], "doubts": ["Some of these results are doubtful; see the notes after them."], "with_the_phonons'_scattering": "Its phonons weren't calculated, so its stability is unchecked too.", "Hall_coefficient_at_295_K_for_assumed_scattering_1e-10_m3_C": {"r²SCAN": {"equal_mean_free_paths": {"field along a": -13.4, "field along c": -21.9, "mean": -16.2}, "equal_relaxation_times": {"field along a": -21.8, "field along c": -20.0, "mean": -21.2}}, "PBEsol": {"equal_mean_free_paths": {"field along a": -11.0, "field along c": -28.4, "mean": -16.8}, "equal_relaxation_times": {"field along a": -23.4, "field along c": -29.0, "mean": -25.3}}, "LAK": {"equal_mean_free_paths": {"field along a": -10.7, "field along c": -21.7, "mean": -14.4}, "equal_relaxation_times": {"field along a": -14.8, "field along c": -17.4, "mean": -15.6}}, "HSE06": {"equal_mean_free_paths": {"field along a": -12.8, "field along c": -19.4, "mean": -15.0}, "equal_relaxation_times": {"field along a": -18.1, "field along c": -16.6, "mean": -17.6}}, "r²SCAN with spin–orbit coupling": {"equal_mean_free_paths": {"field along a": -12.8, "field along c": -22.5, "mean": -16.0}, "equal_relaxation_times": {"field along a": -20.3, "field along c": -20.8, "mean": -20.5}}}, "its_mean_for_equal_paths": {"sign": "All 5 methods with a value have it negative, though they share that assumption.", "range_across_methods_1e-10_m3_C": 2.4, "as_percent_of_their_mean_size": 15.0}, "from_that_mean": {"r²SCAN": {"sign": "as of electrons", "Hall_density_1e22_per_cm3": 0.385, "Hall_density_per_atom": 0.0968, "Hall_mobility_for_each_nm_of_path_cm2_V_s": 3.77}, "PBEsol": {"sign": "as of electrons", "Hall_density_1e22_per_cm3": 0.371, "Hall_density_per_atom": 0.0935, "Hall_mobility_for_each_nm_of_path_cm2_V_s": 4.02}, "LAK": {"sign": "as of electrons", "Hall_density_1e22_per_cm3": 0.434, "Hall_density_per_atom": 0.109, "Hall_mobility_for_each_nm_of_path_cm2_V_s": 3.32}, "HSE06": {"sign": "as of electrons", "Hall_density_1e22_per_cm3": 0.417, "Hall_density_per_atom": 0.105, "Hall_mobility_for_each_nm_of_path_cm2_V_s": 3.45}, "r²SCAN with spin–orbit coupling": {"sign": "as of electrons", "Hall_density_1e22_per_cm3": 0.39, "Hall_density_per_atom": 0.0981, "Hall_mobility_for_each_nm_of_path_cm2_V_s": 3.69}}, "by_band_in_r²SCAN_for_equal_paths": {"about": "The bands near the Fermi level, upwards in energy, but for those with next to no part. Two that a screw axis sticks together on a face of the zone count as one.", "bands": [{"percent_of_the_conductivity": 91.2, "part_of_the_mean_Hall_coefficient_1e-10_m3_C": -9.16}, {"percent_of_the_conductivity": 8.8, "part_of_the_mean_Hall_coefficient_1e-10_m3_C": -7.07}]}, "magnetoresistance": {"about": "The rise of the resistivity in a field, in % and to no finer than 0.001, for equal paths. It depends only on the field times the path. A mean is over fields and currents along x, y and z. These values have no lab check.", "transverse_mean": {"r²SCAN": {"100 T nm": 2.0, "1000 T nm": 42.0}, "PBEsol": {"100 T nm": 1.9, "1000 T nm": 38.0}, "LAK": {"100 T nm": 2.0, "1000 T nm": 41.0}, "HSE06": {"100 T nm": 1.9, "1000 T nm": 42.0}, "r²SCAN with spin–orbit coupling": {"100 T nm": 2.0, "1000 T nm": 41.0}}, "longitudinal_mean": {"r²SCAN": {"100 T nm": 0.87, "1000 T nm": 13.0}, "PBEsol": {"100 T nm": 0.74, "1000 T nm": 11.0}, "LAK": {"100 T nm": 0.76, "1000 T nm": 12.0}, "HSE06": {"100 T nm": 0.82, "1000 T nm": 13.0}, "r²SCAN with spin–orbit coupling": {"100 T nm": 0.75, "1000 T nm": 12.0}}, "in_r²SCAN_at_100_T_nm": {"field along x": {"current along x": 1.2, "current along y": 2.7, "current along z": 1.3}, "field along y": {"current along x": 2.7, "current along y": 1.2, "current along z": 1.3}, "field along z": {"current along x": 1.9, "current along y": 1.9, "current along z": 0.12}}}, "Fermi_surface": {"r²SCAN": {"rho_lambda_1e-16_ohm_m2": {"along a": 51.0, "along c": 32.8, "mean": 43.0}, "mean_speed_1e5_m_s": 2.44, "ballistic_conductance_1e15_S_m2": {"(0001)": 0.2, "(10-10)": 0.151, "(11-20)": 0.151, "(10-11)": 0.19}}, "PBEsol": {"rho_lambda_1e-16_ohm_m2": {"along a": 48.8, "along c": 32.4, "mean": 41.8}, "mean_speed_1e5_m_s": 2.4, "ballistic_conductance_1e15_S_m2": {"(0001)": 0.203, "(10-10)": 0.158, "(11-20)": 0.157, "(10-11)": 0.194}}, "LAK": {"rho_lambda_1e-16_ohm_m2": {"along a": 50.3, "along c": 33.9, "mean": 43.3}, "mean_speed_1e5_m_s": 2.43, "ballistic_conductance_1e15_S_m2": {"(0001)": 0.195, "(10-10)": 0.152, "(11-20)": 0.151, "(10-11)": 0.187}}, "HSE06": {"rho_lambda_1e-16_ohm_m2": {"along a": 52.0, "along c": 32.7, "mean": 43.4}, "mean_speed_1e5_m_s": 2.8, "ballistic_conductance_1e15_S_m2": {"(0001)": 0.2, "(10-10)": 0.149, "(11-20)": 0.149, "(10-11)": 0.188}}, "r²SCAN with spin–orbit coupling": {"rho_lambda_1e-16_ohm_m2": {"along a": 51.4, "along c": 33.1, "mean": 43.4}, "mean_speed_1e5_m_s": 2.41, "ballistic_conductance_1e15_S_m2": {"(0001)": 0.199, "(10-10)": 0.15, "(11-20)": 0.15, "(10-11)": 0.188}}}, "at_0_K": {"Hall_coefficient_1e-10_m3_C": {"r²SCAN": {"equal_mean_free_paths": {"field along a": -20.6, "field along c": -22.7, "mean": -21.3}, "equal_relaxation_times": {"field along a": -35.6, "field along c": -26.6, "mean": -32.6}}, "PBEsol": {"equal_mean_free_paths": {"field along a": -5.86, "field along c": -39.8, "mean": -17.2}, "equal_relaxation_times": {"field along a": -15.5, "field along c": -38.0, "mean": -23.0}}, "LAK": {"equal_mean_free_paths": {"field along a": -7.31, "field along c": -31.5, "mean": -15.4}, "equal_relaxation_times": {"field along a": -4.43, "field along c": -23.8, "mean": -10.9}}, "HSE06": {"equal_mean_free_paths": {"field along a": -7.55, "field along c": -16.8, "mean": -10.6}, "equal_relaxation_times": {"field along a": -4.15, "field along c": -20.3, "mean": -9.54}}, "r²SCAN with spin–orbit coupling": {"equal_mean_free_paths": {"field along a": -14.0, "field along c": -22.8, "mean": -16.9}, "equal_relaxation_times": {"field along a": -21.6, "field along c": -27.0, "mean": -23.4}}}, "largest_change_of_a_component_with_finer_meshes_and_sheets_in_r²SCAN": {"equal_mean_free_paths": {"1e-10_m3_C": 0.12, "percent_of_the_largest_component": 0.5}, "equal_relaxation_times": {"1e-10_m3_C": 0.17, "percent_of_the_largest_component": 0.5}}}, "copper_calculated_likewise": {"Hall_coefficient_at_295_K_1e-10_m3_C": {"with_the_phonons'_scattering": {"r²SCAN": -0.399, "PBEsol": -0.389, "RPBE": -0.477}, "equal_mean_free_paths": {"r²SCAN": -0.357, "PBEsol": -0.358, "LAK": -0.35, "HSE06": -0.375}, "equal_relaxation_times": {"r²SCAN": -0.452, "PBEsol": -0.453, "LAK": -0.444, "HSE06": -0.472}}, "transverse_magnetoresistance_at_100_T_nm_percent": {"r²SCAN": 0.027, "PBEsol": 0.027, "LAK": 0.027, "HSE06": 0.028}}, "structure_in_r²SCAN": {"conventional_cell": {"lengths_A": [8.4968, 8.4968, 6.4429], "angles_deg": [90.0, 90.0, 120.0]}, "primitive_vectors_A": [[8.4968, 0.0, 0.0], [-4.2484, 7.3585, 0.0], [0.0, 0.0, 6.4429]], "fractional_sites": [["Y", 0.3333, 0.6667, 0.0], ["Y", 0.6667, 0.3333, 0.5], ["Y", 0.6667, 0.3333, 0.0], ["Y", 0.3333, 0.6667, 0.5], ["Y", 0.243, 0.0, 0.25], ["Y", 0.0, 0.243, 0.25], ["Y", 0.757, 0.757, 0.25], ["Y", 0.757, 0.0, 0.75], ["Y", 0.0, 0.757, 0.75], ["Y", 0.243, 0.243, 0.75], ["Ge", 0.6069, 0.0, 0.25], ["Ge", 0.0, 0.6069, 0.25], ["Ge", 0.3931, 0.3931, 0.25], ["Ge", 0.3931, 0.0, 0.75], ["Ge", 0.0, 0.3931, 0.75], ["Ge", 0.6069, 0.6069, 0.75]]}, "notes_on_the_results": {"doubts": ["In HSE06 the program warned of a possible lower state, with a gap or unpaired spins, though true metals can get that warning too. None was searched for."]}, "run_times": ["r²SCAN relaxation of the crystal, with a search for lower electronic states, in our DFT code (16 atoms): 97 s on 32 vCPUs (AMD EPYC).", "r²SCAN Fermi sheets at 295 K, with their orbits in a magnetic field, in our DFT code, in which at least one calculation stopped for want of memory: 63 s on 16 vCPUs (Intel Xeon).", "r²SCAN Fermi sheets at 295 K, with their orbits in a magnetic field, in our DFT code (16 atoms): 27 s on 16 vCPUs (AMD EPYC).", "r²SCAN Fermi sheets at 0 K, with their orbits in a magnetic field, in our DFT code, 2 runs (16 atoms): 72 to 85 s each on 16 vCPUs (Intel Xeon).", "PBEsol Fermi sheets at 295 K, with their orbits in a magnetic field, in our DFT code, in which at least one calculation stopped for want of memory: 124 s on 16 vCPUs (Intel Xeon).", "PBEsol Fermi sheets at 295 K, with their orbits in a magnetic field, in our DFT code (16 atoms): 70 s on 16 vCPUs (Intel Xeon).", "PBEsol Fermi sheets at 0 K, with their orbits in a magnetic field, in our DFT code (16 atoms): 22 s on 16 vCPUs (AMD EPYC).", "LAK Fermi sheets at 295 K, with their orbits in a magnetic field, in our DFT code (16 atoms): 468 s on 16 vCPUs (Intel Xeon).", "LAK Fermi sheets at 0 K, with their orbits in a magnetic field, in our DFT code (16 atoms): 93 s on 16 vCPUs (Intel Xeon).", "HSE06 Fermi sheets at 295 K, with their orbits in a magnetic field, in our DFT code (16 atoms): 203 s on 16 vCPUs (Intel Xeon).", "HSE06 Fermi sheets at 0 K, with their orbits in a magnetic field, in our DFT code (16 atoms): 68 s on 16 vCPUs (AMD EPYC).", "r²SCAN with spin–orbit coupling Fermi sheets at 295 K, with their orbits in a magnetic field, in our DFT code, in which at least one calculation stopped for want of memory: 297 s on 16 vCPUs (Intel Xeon).", "r²SCAN with spin–orbit coupling Fermi sheets at 295 K, with their orbits in a magnetic field, in our DFT code (16 atoms): 79 s on 16 vCPUs (Intel Xeon).", "r²SCAN with spin–orbit coupling Fermi sheets at 0 K, with their orbits in a magnetic field, in our DFT code (16 atoms): 133 s on 16 vCPUs (Intel Xeon).", "r²SCAN Fermi sheets at 295 K, for the sum over their triangles, in our DFT code (16 atoms): 243 s on 16 vCPUs (Intel Xeon).", "PBEsol Fermi sheets at 295 K, for the sum over their triangles, in our DFT code, 2 runs (16 atoms): 25 to 81 s each on 16 vCPUs (AMD EPYC).", "r²SCAN with spin–orbit coupling Fermi sheets at 295 K, for the sum over their triangles, in our DFT code (16 atoms): 168 s on 16 vCPUs (Intel Xeon)."]}